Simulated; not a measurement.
{"formula": "AgScF4", "space_group": "P2_1/c", "property": "Bader charges", "method": {"name": "r²SCAN, with Bader's analysis of the density", "program": "our DFT code", "known_error": "In our tests on over 100 crystals, our DFT code's and VASP's mean charges of an element differed by 0.01 e in the median, and by about 0.3 e at most, in perchlorates, where our DFT code's match a calculation with all the electrons."}, "notes": ["A Bader charge is not an oxidation state: in a salt it's usually smaller, and in an alloy it also counts how the atoms share the space.", "Our own script averages the atoms' charges, and gives any maximum of the density on a bond between two like atoms of a non-metal or metalloid to those atoms.", "The remaining notes are on the crystal's structure and ground state.", "r²SCAN puts Cu's and Ag's filled d levels too high, so such a compound's gap is typically 1 to 2 eV too narrow, and can close."], "structure": {"cell": {"a": 5.923, "b": 5.212, "c": 5.621, "beta": 99.41}, "sites": [["Ag", "2a", 0, 0, 0], ["Sc", "2d", 0.5, 0, 0.5], ["F", "4e", 0.1905, 0.1426, 0.3977], ["F", "4e", 0.3978, 0.6931, 0.2809]], "relaxed_in": "r²SCAN", "starting_structure": "a calculated one from the Open Quantum Materials Database"}, "values": {"mean_charges_e": {"Ag": 0.81, "Sc": 2.26, "F": -0.77}, "mean_basin_volumes_Å3": {"Ag": 20.4, "Sc": 8.1, "F": 14.3}}, "ground_state": {"method": "r²SCAN", "program": "our DFT code", "energy_above_hull_meV_per_atom": 25, "magnetic_order": "none"}, "run_times": {"this_property": ["Our DFT code, r²SCAN single point with Bader charges (12 atoms, 224 k-points): 22 s on 4 vCPUs (AMD EPYC)."]}}